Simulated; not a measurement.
{"formula": "Cs3CuHg2F9", "space_group": "C2/m", "property": "refractive index and optical absorption", "method": {"name": "r²SCAN by independent particles, moved to HSE06's gap, without excitons, local fields, phonons or spin–orbit coupling", "program": "dft", "known_error": "We have no test on magnets, and in our tests on 54 other crystals with direct gaps over 1.2 eV, it missed the refractive index measured below the gap by 3% on average."}, "notes": ["The onsets share the error of HSE06's gap. In our tests on 44 magnetic insulators of 3d metals, HSE06 missed the measured gap, mostly an edge of absorption, by 0.7 eV on average, and was usually too wide.", "The remaining notes are on the crystal's structure and ground state.", "r²SCAN can choose the wrong magnetic order, or give one to a crystal that really has none."], "caution": "Some of these results are doubtful; see the notes after them.", "structure": {"cell": {"a": 10.849, "b": 6.303, "c": 7.722, "beta": 90.4}, "sites": [["Cs", "2a", 0, 0, 0], ["Cs", "4i", 0.3357, 0, 0.332], ["Cu", "2c", 0, 0, 0.5], ["Hg", "4i", 0.3314, 0, 0.8169], ["F", "2b", 0, 0.5, 0], ["F", "4e", 0.25, 0.25, 0], ["F", "4i", 0.141, 0, 0.6466], ["F", "8j", 0.0838, 0.238, 0.346]], "relaxed_in": "r²SCAN", "starting_structure": "a calculated one from the Alexandria database"}, "values": {"refractive_index_at_long_wavelengths": 1.66, "electronic_permittivity": 2.76, "refractive_index_at_589_nm": 1.69, "refractive_index_at_589_nm_by_polarisation": {"at 45° from a": 1.68, "at 45° from c": 1.7, "along b": 1.7}, "birefringence_at_long_wavelengths": 0.014, "birefringence_at_589_nm": 0.018, "abbe_number": 31, "onset_of_direct_absorption_at_1_per_μm_eV": 3.66, "onset_above_band_gap_eV": 1.0, "onset_of_direct_absorption_at_10_per_μm_eV": 4.6, "direct_absorption_at_589_nm_per_μm": 0, "efficiency_of_an_ideal_solar_cell_0.5_μm_thick_by_direct_absorption_percent": 1.2}, "ground_state": {"method": "r²SCAN", "program": "dft", "energy_above_hull_meV_per_atom": 18, "magnetic_order": "antiferromagnetic"}, "notes_on_the_results": {"notes": ["Every transition is moved up by 2.28 eV, which makes the least direct gap 3.03 eV, as in HSE06. The band gap in HSE06 is 2.66 eV, and without phonons nothing is absorbed between the two.", "The transition across r²SCAN's least direct gap is forbidden or nearly so: its Kane energy 2|p|²/m is under 0.01 eV. No transition at that point up to 3.0 eV higher has a mean Kane energy of 1 eV.", "Direct absorption that is under 1 per μm, but can still matter in a thick piece, begins at the least direct gap of 3.03 eV.", "Some polarisation reaches 1 per μm at 3.13 eV, but from 3.19 to 3.57 eV none does, and only at 3.74 eV do they all. The first polarisation lies along b and the last at 43° from a, 90° apart. In between, the strongest absorption falls back to 0.41 per μm, at 3.23 eV.", "Up to 10 eV, the mean ε₂, smoothed by 0.1 eV, has peaks of 0.63 at 4.6 eV, 0.84 at 5.1 eV, 1.7 at 6.4 eV and 1.2 at 7.8 eV.", "Sunlight (AM1.5G) offers 4.4 mA/cm² above the band gap of 2.66 eV, of which a film 500 nm thick on a mirror, with no reflection at its front, absorbs 0.6 by direct transitions. With only the radiative loss of a perfect absorber with that gap, a film's efficiency would be 1.2%. With so indirect a gap a real film also absorbs with a phonon's help, as silicon does, and could be far more efficient. That is as uncertain as the absorption near the edge.", "The shift exceeds the gap that it corrects, so the strength of the absorption near the edge is uncertain. Where that absorption is strong, the index is uncertain too, even at long wavelengths. In a magnet one shift for all transitions is crude, and those within an ion's own shell, which colour many such crystals, are missing. If p, d or f levels of Hg form a band edge, spin–orbit coupling mixes them, which can brighten a weak or forbidden transition, though not one that parity forbids, and can shrink the spread between polarisations.", "A weaker band lies below the main absorption, and the onset at 1 per μm may be either's.", "The remaining notes are on the crystal's structure and ground state.", "The crystal's relaxation began in space group P-3m1 with 15 atoms in the primitive cell, and didn't keep that symmetry.", "Against the structure on which the magnetic orders were first compared, the lowest one's relaxation shifts atoms by up to 0.14 Å.", "Without a U, the gap in r²SCAN of a compound with moments on an open d shell can be several times too narrow."]}, "run_times": {"this_property": ["HSE06 single point with band energies (30 atoms, 24 k-points, bands at 3 k-points, spin-polarised): 53 s on 32 vCPUs (Intel Xeon).", "r²SCAN single point with independent-particle optics (30 atoms, 144 k-points, 254 bands, k·p interpolation between the k-points, spin-polarised): 4.5 min on 16 vCPUs (Intel Xeon).", "r²SCAN single point with independent-particle optics (30 atoms, 144 k-points, 1 k-point for the optics, 41 empty bands, spin-polarised): 2.4 min on 16 vCPUs (Intel Xeon).", "Together these used 2.3 vCPU-hours."]}}